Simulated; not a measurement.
{"material": "amorphous Si₆₂Li₂₁Al₁₇ oxide", "family": "silicate glasses and oxynitrides", "design": {"base": "Si", "second": "Li", "second_percent": 21, "third": "Al", "third_percent": 17, "fourth": null, "fourth_percent": 0, "nitrogen": 0}, "nominal_atomic_percent": {"Al": 6.54, "Li": 8.08, "O": 61.54, "Si": 23.85}, "method": "One cell of this glass, which learned potentials quenched from the melt and DFT then relaxed. One cell's values scatter about the glass's. Springs kept the hot anions from pairing. So fast a quench leaves more disorder than a real glass has, and the composition may really crystallise or unmix. VASP then calculated the cells in r²SCAN+rVV10 at one k-point, without spin. A cell counts as relaxed if no force is over 0.15 eV/Å. A learned potential proposes how the ions follow a strain or a field, and directions in which it slides are pinned. That can leave one cell's modulus a fifth too high. The moduli are Voigt's averages, an upper bound. Neighbours are counted within 1.32 times the cation's usual distance to its three nearest anions, and their means are over the cations. The mean bond length averages each kind of bond's median. The formation energy is from the elements' crystals and molecules, whose runs had their own cutoff and k-meshes, with no correction. The electrons' responses are plain r²SCAN's. The spectrum is of independent electrons on a finer mesh, with the empty bands raised by HSE06's shift. Tauc's line is fitted where α is 30,000 to 200,000 per cm, and no gap is given where it ends well below the cells' lowest transitions. The index is at 633 nm, from ε∞ in a finite field, with that spectrum's dispersion.", "check_against_measurements": {"summary": "Against measurements on dense films and bulk glasses of oxides and oxynitrides, this method's mean error, and its root-mean-square error in a change, were: density 1% low and 5% (45 cases); Young's modulus 18% low and 21% (29 cases); index 1% high and 3% (34 cases); dielectric constant κ 3% low and 37% (76 cases); Tauc gap 13% low and 23% (31 cases, and 1 with no value). Over amorphous materials of all sorts, they were 1% high and 2% for 50 bond lengths, and 1% high and 13% for 53 coordination numbers. No formation energy or thermal conductivity was compared.", "properties": {"density": {"bar": "met", "least_change_taken_as_resolved": "12%"}, "Young's modulus": {"bar": "missed, with an error in a change of 21% (23% among films), against a bar of 11% and 64% for predicting no change", "least_change_taken_as_resolved": "26%"}, "refractive index": {"bar": "missed, with an error in a change of 4.1% among films, against a bar of 3.5% and 19% for predicting no change", "least_change_taken_as_resolved": "7%"}, "dielectric constant κ": {"bar": "missed, with an error in a change of 37% (45% among films), against a bar of 15% and 90% for predicting no change", "least_change_taken_as_resolved": "45%"}, "Tauc gap": {"bar": "missed, with an error in a change of 23%, against a bar of 9% and 39% for predicting no change", "least_change_taken_as_resolved": "26%"}, "mean bond length": {"bar": "missed, with an error in a change of 2.7% among films, against a bar of 2% and 22% for predicting no change", "least_change_taken_as_resolved": "4%"}, "mean coordination number": {"bar": "missed, with an error in a change of 13% (15% among films), against a bar of 10% and 69% for predicting no change", "least_change_taken_as_resolved": "17%"}}}, "atoms_in_the_cell": {"Al": 7, "Li": 7, "O": 62, "Si": 24}, "density_g_per_cm3": 2.468, "youngs_modulus_gpa": 83.465, "mean_coordination": 4.105, "mean_bond_length_angstrom": 1.733, "formation_energy_ev_per_atom": -2.983, "static_dielectric_constant": 5.793, "refractive_index": 1.53, "tauc_gap_ev": 7.049, "bulk_modulus_gpa": 48.046, "shear_modulus_gpa": 34.476, "electronic_dielectric_constant": 2.315, "hse06_gap_between_levels_at_gamma_ev": 6.115, "failures": [], "structure_from_the_learned_potential": {"cubic_cell_side_angstrom": 10.882, "positions_angstrom": {"Al": [[0.876, 3.886, 2.169], [9.203, 4.974, 1.223], [7.057, 3.608, 8.893], [2.444, 2.254, 9.789], [3.991, 1.857, 4.367], [7.756, 6.887, 6.369], [3.614, 8.466, 2.561]], "Li": [[3.51, 0.437, 1.519], [2.656, 2.81, 7.129], [2.188, 10.185, 4.579], [9.923, 5.894, 5.089], [7.741, 7.402, 3.135], [6.728, 1.347, 6.339], [1.576, 5.003, 10.686]], "O": [[2.86, 2.868, 5.204], [1.129, 7.705, 7.564], [1.054, 4.187, 3.841], [6.414, 5.759, 2.934], [9.446, 1.401, 0.547], [8.19, 4.942, 8.782], [2.544, 5.679, 5.266], [2.403, 9.806, 2.609], [5.514, 6.486, 0.607], [7.976, 5.695, 5.081], [0.7, 10.724, 0.764], [0.814, 2.083, 10.255], [5.507, 4.093, 9.508], [2.79, 7.002, 2.94], [9.666, 3.224, 5.294], [9.51, 6.871, 6.78], [10.737, 10.688, 8.36], [4.223, 3.863, 7.244], [0.409, 8.272, 1.677], [10.043, 3.319, 8.044], [0.375, 1.486, 6.5], [4.81, 8.668, 3.85], [7.533, 4.733, 0.827], [0.484, 5.569, 1.479], [6.273, 7.118, 7.287], [9.101, 1.511, 3.331], [0.008, 10.339, 3.318], [3.623, 1.921, 0.171], [7.663, 2.128, 9.552], [0.656, 2.151, 1.989], [8.285, 9.812, 7.34], [3.791, 8.362, 7.4], [5.583, 4.751, 5.228], [4.129, 8.712, 0.926], [9.216, 6.614, 2.136], [6.77, 3.168, 7.181], [5.935, 10.739, 2.908], [1.851, 10.14, 6.758], [2.784, 3.942, 9.318], [8.986, 10.582, 5.067], [7.002, 0.568, 0.71], [5.433, 8.245, 9.528], [8.541, 10.488, 9.786], [5.069, 3.983, 1.44], [6.685, 8.817, 1.044], [0.386, 6.831, 3.913], [4.098, 6.147, 8.61], [3.829, 2.058, 2.67], [6.375, 10.363, 5.516], [9.71, 3.956, 2.619], [5.362, 2.182, 5.39], [2.296, 1.306, 8.276], [1.013, 4.02, 6.469], [2.454, 3.997, 1.307], [2.209, 8.235, 5.226], [8.41, 9.971, 2.534], [3.937, 0.12, 4.644], [7.477, 3.464, 3.858], [7.783, 8.218, 5.185], [9.963, 4.276, 10.658], [9.822, 8.328, 8.909], [10.766, 5.807, 8.816]], "Si": [[0.174, 1.418, 0.663], [4.185, 4.542, 8.759], [5.438, 8.062, 0.262], [9.713, 4.56, 9.103], [0.879, 9.773, 2.043], [5.491, 3.52, 6.277], [3.748, 3.046, 1.38], [2.015, 6.88, 4.315], [8.168, 1.007, 10.538], [9.046, 3.044, 3.771], [6.987, 10.248, 1.764], [9.361, 9.845, 8.588], [1.096, 0.472, 7.566], [2.289, 8.558, 6.832], [9.366, 10.838, 3.524], [10.814, 6.854, 2.295], [10.633, 2.99, 6.588], [5.26, 10.137, 4.285], [7.86, 9.682, 5.781], [1.936, 4.173, 5.121], [4.963, 7.457, 8.171], [10.522, 7.177, 7.999], [6.852, 4.909, 4.246], [6.12, 5.196, 1.374]]}}, "structure_relaxed_by_dft": {"cubic_cell_side_angstrom": 10.86, "positions_angstrom": {"Al": [[0.862, 3.874, 2.165], [9.183, 4.967, 1.218], [7.04, 3.621, 8.889], [2.444, 2.254, 9.774], [3.98, 1.836, 4.373], [7.755, 6.872, 6.346], [3.625, 8.44, 2.558]], "Li": [[3.606, 0.394, 1.503], [2.629, 2.826, 7.138], [2.124, 10.185, 4.561], [9.915, 5.84, 5.069], [7.736, 7.414, 3.144], [6.614, 1.283, 6.484], [1.518, 4.987, 10.642]], "O": [[2.851, 2.862, 5.196], [1.142, 7.687, 7.539], [1.055, 4.205, 3.829], [6.395, 5.764, 2.91], [9.421, 1.408, 0.55], [8.18, 4.95, 8.771], [2.547, 5.68, 5.264], [2.416, 9.779, 2.59], [5.507, 6.477, 0.578], [7.956, 5.676, 5.063], [0.689, 10.703, 0.748], [0.813, 2.096, 10.237], [5.489, 4.106, 9.501], [2.793, 6.977, 2.918], [9.631, 3.235, 5.276], [9.504, 6.85, 6.762], [10.708, 10.673, 8.345], [4.21, 3.873, 7.226], [0.409, 8.258, 1.658], [10.014, 3.309, 8.026], [0.37, 1.489, 6.472], [4.815, 8.619, 3.856], [7.517, 4.718, 0.806], [0.481, 5.557, 1.471], [6.27, 7.111, 7.255], [9.08, 1.5, 3.33], [0.033, 10.317, 3.317], [3.628, 1.907, 0.167], [7.63, 2.129, 9.536], [0.647, 2.139, 2.002], [8.268, 9.773, 7.342], [3.797, 8.37, 7.367], [5.55, 4.734, 5.195], [4.143, 8.715, 0.927], [9.189, 6.603, 2.125], [6.753, 3.181, 7.181], [5.924, 10.696, 2.915], [1.838, 10.128, 6.728], [2.77, 3.939, 9.293], [8.998, 10.541, 5.074], [6.98, 0.574, 0.727], [5.433, 8.254, 9.493], [8.52, 10.465, 9.784], [5.049, 3.984, 1.443], [6.694, 8.796, 1.035], [0.385, 6.83, 3.901], [4.09, 6.158, 8.585], [3.834, 2.041, 2.674], [6.362, 10.329, 5.527], [9.692, 3.95, 2.61], [5.343, 2.154, 5.41], [2.287, 1.301, 8.267], [1.003, 4.026, 6.455], [2.435, 3.97, 1.295], [2.206, 8.235, 5.193], [8.408, 9.94, 2.539], [3.921, 0.098, 4.646], [7.44, 3.457, 3.818], [7.781, 8.199, 5.158], [9.953, 4.256, 10.643], [9.817, 8.3, 8.908], [10.767, 5.785, 8.802]], "Si": [[0.17, 1.421, 0.663], [4.169, 4.552, 8.738], [5.444, 8.056, 0.247], [9.701, 4.548, 9.088], [0.891, 9.755, 2.027], [5.478, 3.516, 6.263], [3.741, 3.029, 1.384], [2.015, 6.87, 4.297], [8.141, 1.011, 10.525], [9.01, 3.037, 3.755], [6.984, 10.221, 1.772], [9.345, 9.817, 8.589], [1.086, 0.476, 7.545], [2.29, 8.552, 6.8], [9.365, 10.812, 3.531], [10.789, 6.844, 2.282], [10.601, 2.992, 6.565], [5.249, 10.095, 4.296], [7.855, 9.658, 5.781], [1.937, 4.175, 5.111], [4.961, 7.46, 8.136], [10.52, 7.157, 7.983], [6.825, 4.904, 4.22], [6.105, 5.189, 1.355]]}}, "run_times": ["melt and quench on the learned potential PET-MAD-S 1.6 (with VASP's single points, to correct its pressure), 6 runs (99 to 103 atoms): 5,645 to 6,106 s each on 4 vCPUs (AMD EPYC).", "r²SCAN+rVV10 relaxation in VASP, 6 runs (99 to 103 atoms): 435 to 949 s each on 16 vCPUs (AMD EPYC, Intel Xeon).", "r²SCAN response to a field in VASP, 4 runs (99 to 103 atoms): 671 to 2,001 s each on 16 vCPUs (AMD EPYC, Intel Xeon).", "r²SCAN response to a field in VASP (again, by damped steps, as the Born charges had missed their sum rule), 3 runs (99 to 100 atoms): 1,915 to 2,756 s each on 16 vCPUs (AMD EPYC).", "r²SCAN+rVV10 force constants in VASP, 4 runs (99 to 103 atoms): 510 to 684 s each on 16 vCPUs (AMD EPYC, Intel Xeon).", "r²SCAN+rVV10 elastic constants in VASP, 6 runs (99 to 103 atoms): 765 to 1,120 s each on 16 vCPUs (AMD EPYC, Intel Xeon).", "HSE06 levels in VASP, 4 runs (99 to 103 atoms): 94 to 176 s each on 16 vCPUs (AMD EPYC, Intel Xeon).", "r²SCAN optical spectrum in VASP, 4 runs (99 to 103 atoms): 354 to 713 s each on 16 vCPUs (AMD EPYC)."]}